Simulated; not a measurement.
{"formula": "La5Ge3", "space_group": "P6_3/mcm", "property": "magnetic moments under pressure", "method": {"name": "r²SCAN, from cells of slightly less and more volume with the shape and atoms relaxed, at 0 K", "program": "dft", "known_error": "In our tests of r²SCAN on three strongly magnetic metals, the net moment's fall with pressure was within 12% of the measured one in two of them, but three times too small in YFe₂, and in 29 crystals whose d ln m/d ln V was 1 or more, another meta-GGA found no magnetic order in half, and typically differed by a factor of two in the rest."}, "caution": "Some of these results are doubtful; see the notes after them.", "structure": {"cell": {"a": 9.028, "c": 6.955}, "sites": [["La", "4d", "1/3", "2/3", 0], ["La", "6g", 0.2502, 0, 0.25], ["Ge", "6g", 0.6091, 0, 0.25]], "relaxed_in": "r²SCAN", "starting_structure": "a calculated one from the Materials Project"}, "values": {"log_moment_slope_with_log_volume": -1.38, "hydrostatic_bulk_modulus_GPa": 52.4}, "ground_state": {"method": "r²SCAN", "program": "dft", "energy_above_hull_meV_per_atom": 39, "magnetic_order": "ferromagnetic", "kind_of_order_is_decided_in_this_method": false}, "notes_on_the_results": {"notes": ["With 2% less and more volume (steps of 0.02 in ln V), and the shape and atoms relaxed, in the same magnetic order, the pressure changes by +1.08 and −1.01 GPa, which is a bulk modulus of 52.4 GPa. Each 1% of volume changes a by 0.23% and c by 0.55%.", "The integral of the spin density's size, which is 0.19 μB per atom, changes by +2.92% when squeezed and by −2.59% when stretched, so d ln m/d ln V is −1.38. The net moment changes by +0.053 and −0.049 μB per formula unit.", "Its elastic constants didn't settle whether the structure is mechanically stable, and these results are for it with its symmetry kept.", "The remaining notes are on the crystal's structure and ground state.", "The magnetic order is undecided, since a rougher run with opposed spins, which are slight within the atomic spheres, ended near or below parallel spins and wasn't followed up. DFT often gives a metal weak moments that the real one lacks, so this one's may not be real."]}, "run_times": {"this_property": ["r²SCAN relaxation in a fixed cell, 5 runs (16 atoms, 252 k-points, spin-polarised): from 55 s (2 steps) to 1.7 min (3 steps) on 16 vCPUs (AMD EPYC), summing to 6.7 min."]}}